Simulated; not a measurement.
{"formula": "Cs3LiU2Te6", "space_group": "C2/m", "property": "band gap", "method": {"name": "HSE06, without phonons or spin–orbit coupling", "program": "dft", "known_error": "We have no test on such magnets, and in our tests on four magnetic dioxides of actinides HSE06 missed the measured gap by 0.3 eV on average."}, "notes": ["HSE06 with spin–orbit coupling isn't set up here for magnets.", "Spin–orbit coupling, which is left out, splits a partly filled f shell, and may change this gap markedly.", "The remaining notes are on the crystal's structure and ground state.", "A partly filled 5f shell has several states in r²SCAN, and a calculation can end in one that is up to 0.1 eV per atom above the lowest, with another gap and another ranking of the magnetic orders. In our tests, r²SCAN's volumes for metals with moments on uranium ran from 4% too small to 7% too large.", "DFT can miss strong correlation in the 5f bands of uranium, so the real states at the Fermi level may be quite different.", "r²SCAN+rVV10 can give a metal moments that are too large, or that the real one lacks, and can choose the wrong order."], "caution": "The crystal's structure or ground state is in some doubt; see the notes after the results.", "values": {"band_gap_eV": 1.51, "gap_type": "direct", "valence_top_at": "Γ", "conduction_bottom_at": "Γ", "least_direct_gap_eV": 1.51, "band_gap_with_spin_orbit_eV": null}, "structure": {"cell": {"a": 7.842, "b": 13.592, "c": 9.202, "beta": 106.29}, "sites": [["Cs", "2a", 0, 0, 0], ["Cs", "4g", 0, 0.341, 0], ["Li", "2d", 0, 0.5, 0.5], ["U", "4h", 0, 0.1671, 0.5], ["Te", "4i", 0.2202, 0, 0.6863], ["Te", "8j", 0.2361, 0.3271, 0.6921]], "relaxed_in": "r²SCAN+rVV10", "starting_structure": "a calculated one from the Alexandria database"}, "ground_state": {"method": "r²SCAN+rVV10", "program": "dft", "energy_above_hull_meV_per_atom": 27, "band_gap_eV": 0.0, "band_gap_with_spin_orbit_eV": 0.0, "magnetic_order": "ferromagnetic", "kind_of_order_is_decided_in_this_method": false}, "notes_on_the_results": {"notes": ["Both edges belong to the majority spin.", "HSE06 was started in more than one way, since it can stay in whichever state of an open shell it begins with.", "The run that is given began from a filling of the orbitals that a search in PBEsol+U had found, with a U on the d or f orbitals in its semilocal first stage alone.", "It ends 0.7 meV per atom below the state that HSE06 reaches from r²SCAN+rVV10's moments alone, on the same structure.", "Another state of the electrons lies only 0.7 meV per atom above this one in HSE06, and has a gap of about 1.9 eV, so the result hangs on a very small difference in energy.", "The structure was relaxed as a metal's, since r²SCAN+rVV10 leaves it no gap.", "The remaining notes are on the crystal's structure and ground state.", "The ground state's moments on uranium are the spins alone, without the orbital moments that spin–orbit coupling brings. The real moments on uranium, and their order, may be quite different, and in many such metals they vanish.", "The magnetic order is undecided, since the states that were compared may fill their orbitals differently.", "The gap depends on the magnetic order: on the k-points of the final runs in r²SCAN+rVV10, an order with opposed spins at +10.7 meV per U has a gap of about 0.4 eV, where the given order has none."]}, "run_times": {"this_property": ["HSE06 single point with band energies, 2 runs (12 atoms, 36 k-points, bands at 7 k-points, spin-polarised): 14 to 42 min each on 32 vCPUs (Intel Xeon).", "PBEsol+U single point, 2 runs (12 atoms, 8 k-points, spin-polarised): 21 s to 2.7 min each on 4 vCPUs (Intel Xeon).", "PBEsol+U search for the lowest filling of the orbitals (12 atoms, 8 k-points, spin-polarised, light settings): 70 s on 4 vCPUs (Intel Xeon).", "Together these used 30 vCPU-hours."]}}